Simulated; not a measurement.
{"formula": "USn2Cl8", "space_group": "C2/m", "property": "effective masses", "method": {"name": "r²SCAN+rVV10 without spin–orbit coupling or phonons, as the bare bands' conductivity masses, averaged over each edge's carriers at 300 K", "program": "The DFT code and BoltzTraP2 26.3.1"}, "notes": ["The layers lie in the ab plane.", "A carrier's mass is the harmonic mean over directions.", "The distance to the next band is the least at one k-point, among the states within 0.1 eV of the edge.", "The moments are held in their order, which a real crystal may have lost at 300 K. Another order, even of nearly the same energy, can halve or double a heavy mass.", "Values are capped at 50 mₑ. A heavier mass is only rough, and the interpolation's noise can make it far too light.", "In reality an actinide's 5f bands are much changed by spin–orbit coupling and by correlation, which are left out, so the figures for any edge that is made of them are only a rough guide.", "The remaining notes are on the crystal's structure and ground state.", "A partly filled 5f shell has several states in r²SCAN, and a calculation can end in one that is up to 0.1 eV per atom above the lowest, with another gap and another ranking of the magnetic orders. In our tests against measurement, r²SCAN bound uranium's fluorides and chlorides too strongly, by 0.06 to 0.24 eV per atom, and most at its highest valences.", "The ground state's moments on uranium are the spins alone, without the orbital moments that spin–orbit coupling brings. The real moments on uranium, and their order, may be quite different, or they may vanish.", "r²SCAN puts the filled 5f levels of uranium too high and the empty ones too low, so the real gap may be much wider than r²SCAN's, as it was by 1.5 to 2 eV in our tests of three dioxides.", "With spin–orbit coupling a gap in r²SCAN+rVV10 is usually too narrow, so it needn't be nearer the real one than the gap without.", "r²SCAN+rVV10 can choose the wrong magnetic order, or give one to a crystal that really has none."], "caution": "Some of these results are doubtful; see the notes after them.", "structure": {"cell": {"a": 12.224, "b": 9.285, "c": 6.188, "beta": 108.64}, "sites": [["U", "2a", 0, 0, 0], ["Sn", "4i", 0.3586, 0, 0.7193], ["Cl", "4i", 0.1251, 0, 0.7328], ["Cl", "4i", 0.4062, 0, 0.1574], ["Cl", "8j", 0.1429, 0.1982, 0.2421]], "relaxed_in": "r²SCAN+rVV10", "starting_structure": "a calculated one from the Alexandria database"}, "values": {"electron_mass_mₑ": 5.3, "electron_masses_by_direction_mₑ": {"along b": 3.4, "along a": 3.7, "normal to the ab plane": "over 50"}, "electron_mass_within_layers_mₑ": 3.6, "electron_density_of_states_mass_mₑ": 6.8, "effective_density_of_conduction_states_at_300_K_per_cm3": 4.5e+20, "distance_to_the_next_conduction_band_of_its_spin_eV": 0.0, "hole_mass_mₑ": 9.0, "hole_masses_by_direction_mₑ": {"along b": 3.0, "along a": "over 50", "normal to the ab plane": "over 50"}, "hole_mass_within_layers_mₑ": 6.0, "hole_density_of_states_mass_mₑ": 12, "effective_density_of_valence_states_at_300_K_per_cm3": 9.8e+20, "distance_to_the_next_valence_band_of_its_spin_eV": 0.08}, "ground_state": {"method": "r²SCAN+rVV10", "program": "dft", "energy_above_hull_meV_per_atom": 42, "magnetic_order": "antiferromagnetic"}, "notes_on_the_results": {"notes": ["Electrons: 3.43 mₑ along b, 3.70 along a and 2600 normal to the ab plane, with a harmonic mean of 5.33. Within the layers the mass runs from 3.43 mₑ along b to 3.70 along a, with a harmonic mean of 3.56. Their density-of-states mass, with all bands and valleys, is 6.82 mₑ. At the edge's own wavevector, the next band of its spin lies 0.02 eV higher. Among the states within 0.1 eV of the edge, that vertical distance falls to zero.", "Holes: 3.02 mₑ along b, 1100 along a and 32000 normal to the ab plane, with a harmonic mean of 9.04. Within the layers the mass runs from 3.02 mₑ along b to 1100 along a, with a harmonic mean of 6.03, or 5.70 with the heavier counted as 50. Their density-of-states mass, with all bands and valleys, is 11.5 mₑ. At the edge's own wavevector, the next band of its spin lies 0.19 eV lower. Among the states within 0.1 eV of the edge, that vertical distance falls to about 0.08 eV.", "The gap of these bands, 0.99 eV, is well under HSE06's, 2.92, so their edges may be other states than the real ones, or have other shapes.", "The magnetic cell is twice as large as the crystal's primitive cell. That folds the bands, so the next band can be the same one, brought from another wavevector."], "on_the_method": {"known_error": "We have no test on magnets or on bands as narrow as its electrons' and holes', whose masses depend strongly on the functional, and whose real carriers often hop as small polarons."}}, "run_times": {"this_property": ["r²SCAN+rVV10 single point with band energies, 6 runs (22 atoms, 63 k-points, spin-polarised): from 11 s (bands at 1 k-point) to 1.7 min (bands at 320 k-points) on 16 vCPUs, summing to 5.3 min.", "BoltzTraP2, band interpolation and Boltzmann transport (22 atoms, 10 bands, 327 irreducible k-points): 4 s on 4 vCPUs (AMD EPYC).", "Together these used 85 vCPU-minutes."]}}